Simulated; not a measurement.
{"formula": "MgCuP", "space_group": "F-43m", "property": "elastic stiffness", "method": {"name": "r²SCAN, from the stresses under strains of about 1% with the atoms relaxed, at 0 K", "program": "dft", "known_error": "In our tests of r²SCAN on semiconductors and insulators without moments, the bulk modulus was typically 6% from the measured one (167 crystals), and the shear modulus 4%, mostly too high (57)."}, "notes": ["The constants are the independent ones, in Voigt's notation.", "The first three moduli are a polycrystal's, as Hill's means of Reuss's and Voigt's bounds, and they give the sound speeds and the Debye temperature. The hydrostatic bulk modulus is a single crystal's, in the limit of zero pressure. The minimum conductivity is Cahill's estimate of what vibrations alone would carry in the same solid fully disordered, at high temperature, and isn't the crystal's.", "An elastically stable crystal can still have unstable vibrations.", "The remaining notes are on the crystal's structure and ground state.", "The gap in r²SCAN is typically 20 to 30% too narrow, by our tests."], "caution": "The crystal's structure or ground state is in some doubt; see the notes after the results.", "structure": {"cell": {"a": 5.797}, "sites": [["Mg", "4a", 0, 0, 0], ["Cu", "4b", 0.5, 0.5, 0.5], ["P", "4c", 0.25, 0.25, 0.25]], "relaxed_in": "r²SCAN", "starting_structure": "a calculated one from the Alexandria database"}, "values": {"bulk_modulus_GPa": 86.6, "shear_modulus_GPa": 43.0, "young_modulus_GPa": 111, "poisson_ratio": 0.29, "elastically_stable": true, "elastic_constants_GPa": {"C11": 144, "C12": 57.9, "C44": 42.9}, "density_g_per_cm3": 4.05, "hydrostatic_bulk_modulus_GPa": 86.6, "bulk_modulus_bounds_GPa": [86.6, 86.6], "shear_modulus_bounds_GPa": [43.0, 43.0], "universal_anisotropy_index": 0.0, "bulk_over_shear_modulus": 2.02, "young_moduli_along_x_y_z_GPa": [111, 111, 111], "linear_compressibilities_along_x_y_z_per_TPa": [3.85, 3.85, 3.85], "longitudinal_sound_speed_km_per_s": 5.96, "transverse_sound_speed_km_per_s": 3.26, "mean_sound_speed_km_per_s": 3.63, "debye_temperature_K": 427, "minimum_lattice_thermal_conductivity_W_per_m_K": 1.1}, "ground_state": {"method": "r²SCAN", "program": "dft", "energy_above_hull_meV_per_atom": 57, "magnetic_order": "none"}, "notes_on_the_results": {"notes": ["The remaining notes are on the crystal's structure and ground state.", "The crystal lies 57 meV per atom above another structure of this formula, one from the Materials Project in space group Pnma."]}, "run_times": {"this_property": ["r²SCAN relaxation in a fixed cell for the elastic constants, 2 runs (3 atoms, 7×7×7 k-mesh, 4 steps): 6 to 7 s each on 4 vCPUs (AMD EPYC)."]}}